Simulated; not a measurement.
{"formula": "MgBeSe2", "space_group": "I-42d", "property": "point defect", "of": {"defect": "Br on Se's site"}, "method": {"name": "HSE06 supercell at one k-point, with the atoms held where r²SCAN left them after a search in PBEsol, and corrected for its size", "program": "VASP 6.6.1, with our DFT code for the band gap and the permittivities, and pydefect 0.10.1 for the correction"}, "notes": ["Charges from +1 to −1 were calculated, in a supercell of 48 atoms whose images lie 10.4 Å apart. There, at one mean-value k-point, away from Γ, VASP relaxed ten defect structures with PBEsol, and then, with r²SCAN, the best at each charge that the defect held. A relaxation stops, often at its first step in the second functional, once it is predicted to gain under 4 meV more in the first or 8 meV in the second, and that gain is counted. One that runs out of steps may have up to 50 meV left. The size correction (after Kumagai and Oba) uses a static permittivity of 7.5 to 7.7 by axis.", "Only the nearest neighbours are listed, so longer bonds may be left out.", "The remaining notes are on the crystal's structure and ground state.", "The gap in r²SCAN is typically 20 to 30% too narrow, by our tests."], "caution": "Some of these results are doubtful; see the notes after them.", "values": {"host_band_gap_eV": 3.65, "stable_charges": null, "transition_levels": [{"charges": "+1/0", "above_valence_band_eV": null, "below_conduction_band_eV": null}, {"charges": "0/-1", "above_valence_band_eV": null, "below_conduction_band_eV": null}]}, "structure": {"cell": {"a": 5.644, "c": 10.715}, "sites": [["Mg", "4a", 0, 0, 0], ["Be", "4b", 0, 0, 0.5], ["Se", "8d", 0.2962, 0.25, 0.125]], "relaxed_in": "r²SCAN", "starting_structure": "a calculated one from the Alexandria database"}, "ground_state": {"method": "r²SCAN", "program": "our DFT code", "energy_above_hull_meV_per_atom": 44, "magnetic_order": "none"}, "notes_on_the_results": {"notes": ["VASP then ran HSE06 on four of the defect's structures and on the perfect cell, with the atoms held. Those are the states that were stable in r²SCAN or might become so, and the hybrid hasn't tested any other charge. The valence-band top is the perfect cell's highest level, moved by r²SCAN's step from its k-point to the true top, and the gap of 3.6 eV is HSE06's by our DFT code.", "As the Fermi level rises through the gap, the defect's charge seems to go from +1 to 0, then −1. (+1/0) isn't settled: at a charge of 0, the study in r²SCAN, with self-interaction taken out, traps its electron, and the hybrid binds it less than that study does, and by under 0.6 eV if at all, on a structure from that study. Whatever that state's energy, the charges +1 and −1 cross 3.45 eV above the valence-band top and 0.19 eV below the conduction-band bottom, so the donor level is at least that deep. (0/−1) isn't settled: at a charge of 0, the study in r²SCAN, with self-interaction taken out, traps its electron, and the hybrid binds it less than that study does, and by under 0.6 eV if at all, on a structure from that study. The charge of −1 may not be stable at all, since the state at a charge of 0 may lie lower.", "Counting from the valence-band top, the study from r²SCAN's energies, in the same gap, has (+1/0) at 3.13 eV. That study's energy at a charge of 0 isn't plain r²SCAN's, whose self-interaction tends to spread a carrier. The trapped electron's energy is taken from its orbital, as calculated in the same structure without that carrier. Not all of that study's levels are settled.", "At a charge of +1, it has 2 Be at 2.47 to 2.56 Å and 2 Mg at 2.70 Å, where Se had 2 Be at 2.26 Å and 2 Mg at 2.57 Å. At a charge of −1, it has 1 Be at 2.38 Å and 2 Mg at 2.60 to 2.65 Å, where Se had 2 Be at 2.26 Å and 2 Mg at 2.57 Å (of which 1 Be is now 3.69 Å away), and one Be atom has moved 1.2 Å away from the defect's site.", "With self-interaction taken out, the study in r²SCAN traps an electron 0.51 eV from the conduction-band bottom, at a charge of 0. Methods can differ by half an eV or more on such a carrier, even on one structure.", "These further numbers aren't settled. A state at a charge of 0 isn't counted, since a carrier is bound less than in r²SCAN with its self-interaction taken out. If it is counted, then by HSE06's own states, at +1, 0 and −1, (+1/0) lies 0.29 eV below the conduction-band bottom, and (0/−1) lies 0.10 eV below the conduction-band bottom.", "No starting structure put a second electron into the first one's distortion, so a state with two may lie lower than any here, which would deepen its level or add one.", "HSE06 often makes so wide a gap too narrow, by a few tenths of an eV or, in the widest, by over 2 eV, so levels may lie further from one edge or both than is given, and one just inside the true gap may be missed."], "on_the_method": {"known_error": "Twenty donors' levels were 0.13 eV from measured ones on average, but the eight deeper than 0.1 eV were 0.3 off and the worst 1.2."}}, "run_times": {"this_property": ["Our DFT code, r²SCAN single point (8 atoms, 75 k-points): 3 s on 4 vCPUs (Intel Xeon 6975P-C).", "Our DFT code, HSE06 single point with band energies (8 atoms, 32 k-points, bands at 1 k-point): 23 s on 16 vCPUs (AMD EPYC).", "Our DFT code, r²SCAN single point with band energies (8 atoms, 5×5×5 k-mesh, bands at 4 k-points): 10 s on 4 vCPUs (AMD EPYC).", "Our DFT code, r²SCAN DFPT Γ-point phonons, permittivity and Born charges with their ground state (8 atoms, 75 k-points, further k-points of its own for the field's response): 20 s on 16 vCPUs (AMD EPYC).", "pydefect, finite-size charge corrections, 14 runs: 2 to 4 s each on 4 vCPUs (AMD EPYC), summing to 41 s.", "Its runs, timed or not, include those on the perfect crystal, and the semilocal search for the defect's structures."]}}